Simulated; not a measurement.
{"series": "The intrinsic stacking fault on (1 1 1) in fcc Ni(1−x)W(x)", "what_changes": "the composition", "about": "These values are gathered from the members' own records, and the series may have further members that aren't given here. A pair of members is compared in the methods that have both. The methods disagree on it if two put it in opposite orders, each by more than any stated margin, and it's otherwise too close to tell if one is within that margin. Signs are counted likewise. A percentage is null where the mean size is within the margin. Agreement between methods doesn't show that they're right.", "quantities": [{"quantity": "the fault's energy, in mJ/m²", "methods_and_checks": ["The changes from the pure host missed their check against six measured alloys, of Cu, Ag, Ni and Ge. All fell, as measured, but five fell too far, and the median error was 91% (19 mJ/m²). In Cu that can take the energy below zero, where the measured ones stay positive. The one semiconductor was GeSi, whose measured change is within its own error. Real alloys needn't be random."], "members": [{"member": "x = 0"}, {"member": "x = 0.083"}]}]}